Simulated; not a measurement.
{"formula": "LuAsSe", "space_group": "Pnma", "property": "optical response and colour of a metal", "method": {"name": "r²SCAN", "program": "dft", "known_error": "In our tests on 21 metals, its reflectance near 633 nm missed the measured one by 4 percentage points in the median, but by 19 to 28 in copper, TiN and AuAl₂, and in an earlier test by 38 in VN."}, "notes": ["The spectrum is that of independent particles, without local fields or spin–orbit coupling. The free electrons' damping isn't calculated, but taken as 0.1 eV. The transitions between bands are smeared by 0.1 eV, and their lifetimes, which would smooth peaks and dips, are left out.", "A reflectance is a flat surface's at normal incidence, and the colour is that of its mirror reflection in daylight. They and ε are means over polarisations. The film is free-standing and has that mean ε, and the sunlight is AM1.5G. The sphere is far smaller than the wavelength, and a value for a range is a mean over photon energy. The dip is the lowest clear local minimum from 390 to 750 nm, and its place is only rough."], "caution": "Some of these results are doubtful; see the notes after them.", "values": {"unscreened_plasma_energy_of_free_electrons_eV": null, "polarisation_of_plasmon_and_onset": "none, as they are those of the mean ε", "lowest_plasmon_eV": null, "interband_onset_eV": null, "reflectance_percent": {"450 nm": 32, "550 nm": 47, "633 nm": 49, "650 nm": 50}, "permittivity_at_633_nm": {"ε1": 1.4, "ε2": 13}, "dip_in_reflectance": {"wavelength_nm": 420, "reflectance_percent": 29}, "interband_ε2": {"0.5 eV": 27, "0.75 eV": 29, "1 eV": 20, "1.25 eV": 27, "1.5 eV": 22, "2 eV": 13, "3 eV": 5.6, "5 eV": 11}, "colour_CIELAB": {"L*": 74, "a*": -3, "b*": 16, "C*": 16}, "sunlight_absorbed_by_an_opaque_piece_percent": 53, "daylight_through_a_10_nm_film_percent": 39, "width_of_hyperbolic_range_eV": 0.0, "absorption_of_a_small_sphere_in_water_um2_per_um3": {"400 to 700 nm": 16, "700 to 1350 nm": 3.1}, "mean_interband_ε2_from_800_to_2500_nm": 25}, "structure": {"cell": {"a": 17.185, "b": 3.837, "c": 3.863}, "sites": [["Lu", "4c", 0.1394, 0.25, 0.2355], ["As", "4c", 0.0014, 0.25, 0.719], ["Se", "4c", 0.312, 0.25, 0.2379]], "relaxed_in": "r²SCAN", "starting_structure": "a calculated one from the Materials Project"}, "ground_state": {"method": "r²SCAN", "program": "dft", "energy_above_hull_meV_per_atom": 10, "magnetic_order": "none"}, "notes_on_the_results": {"notes": ["In this method it is a semimetal, whose few free carriers depend on how the Fermi level is smeared. Their plasma energy comes out about 0.6 eV (0.1 along a, 0.8 along b and 0.5 along c), which is too rough to count as a value, and the plasmon gets none either.", "Up to 8 eV, the mean ε₂ of the transitions between bands has local peaks of 34 at 0.6 eV, 28 at 1.2 eV and 13 at 5.5 eV. It is already over 1 at 0.3 eV, the lowest energy that is looked at, so no onset is given.", "At 633 nm, by axis, ε is 11 + 4.6i along a, −8.1 + 15i along b and 1.1 + 20i along c. Depending on the polarisation, it reflects 31% along a, 62% along b and 53% along c, a contrast of 31 points.", "Between 0.5 and 5 eV, a small sphere of it in water absorbs with its most prominent peak at 2.57 eV, where its cross-section for each volume is 22 μm² per μm³ and ε is −0.09 + 6.6i for the polarisation that absorbs most. By 5 eV that cross-section has risen further, to 33. The sphere's plasmon needs ε₁ near −3.5 and a small ε₂.", "From 1.21 eV to 2.71 eV, ε₁ is negative for one polarisation and positive for another, and that is the widest of several such stretches. But to count as hyperbolic it has to be larger in size than ε₂ in both, and no such range is 0.05 eV wide. Within that stretch it comes nearest at 1.92 eV, where ε is 11 + 4.5i along a, −8.8 + 16i along b and −0.37 + 20i along c.", "The remaining notes are on the crystal's structure and ground state.", "The ground state's bands, in r²SCAN, touch or overlap only slightly, and that functional can close a real gap."]}, "run_times": {"this_property": ["r²SCAN single point with independent-particle optics (12 atoms, 128 k-points, 64-point k-mesh for the optics, 205 bands, k·p interpolation between the k-points): 3.0 min on 4 vCPUs (AMD EPYC)."]}}